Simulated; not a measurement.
{"material": "amorphous ZnSnO₃", "defect": "holes trapped by the film itself, singly and as a closed-shell pair", "method": "These results are calculated by density functional theory, in the hybrid HSE06 unless a key names another functional. The film is modelled by 6 periodic cells, with no surface, which were chosen from 8 for a low energy and a wide gap. First the learned potential PET-MAD-S 1.6 quenched them from the melt at about 60 K/ps, with springs to keep hot anions from pairing. r²SCAN then aged each by keeping whichever of over 100 local disturbances lowered it, and r²SCAN+rVV10 relaxed it to zero stress. Plain r²SCAN then relaxed its atoms once more. Each site is one cell, with the deepest trap that was found in it at each charge. A pair can lie elsewhere than a single carrier, or switch several bonds, so U needn't be one trap's. Our plane-wave PAW DFT code relaxed each charge at fixed volume and spin, first in r²SCAN (500 eV) from distorted starts and from the neighbouring charges' structures, and then in HSE06 (450 eV) from the best of those, at the k-point (¼, ¼, ¼), with Γ too for the band edges. Spin–orbit coupling and zero-point motion are left out. Charged cells have Kumagai and Oba's correction, and vertical levels that of Gake et al., both in our own code, with the film's dielectric constants from perturbation theory in r²SCAN, at Γ in one to three of its cells.", "known_error": "In our tests, mostly on vacancies, H and main-group guests in oxides and nitrides, a site's thermodynamic level in HSE06 moved by 0.05 eV in VASP at the same structures (root mean square), by 0.2 in a cell four times as large, and by 0.2 with 60% more starts, which moved a mean of six sites by 0.1. Most hardly moved, and a few by 1 eV or more. Those starts moved HSE06's vertical levels by 0.4 eV, and formation energies in both HSE06 and r²SCAN by 0.2, apart from two sites in Si₃N₄. Where we compared them, HSE06's gaps of such cells lay from about 1.5 eV under measured ones (SiO₂ and AlN) to about 1 over (Nb₂O₅), so whether a level near an edge is in a real film's gap isn't settled.", "check_against_measurements": "In HSE06, eleven vertical levels in amorphous oxides were 0.9 eV from measured absorption, photoemission and detrapping energies (root mean square), which misses our bar of 0.6, though an absorption also has the attraction that these leave out. The error in a change was 1.2 eV, against 2.1 for predicting none. HSE06's thermodynamic levels in two silicate glasses failed against redox potentials in melts: under 80% of pairs were in order, and changes were worse than predicting none. A melt compensates each charge and these cells don't, and the errors follow the defect's charge, by about 1 eV for each unit.", "definitions": "A level is the Fermi level at which two relaxed charges are equal in energy, whatever barrier lies between them. A vertical level keeps the atoms of its first charge, and has no attraction between electron and hole. Each method's edges are its own highest filled and lowest empty levels of the same cell with nothing added. They can be tail states, and they and the film's own traps can lie on the miscoordinated atoms that a fast quench leaves. U is the level at which a charge gains an electron less that at which it loses one. A carrier counts as spread if under about half of it lies in a sphere of 15 atoms' volume. So small a cell can't hold a shallow, hydrogen-like state. A state with no unpaired electron is spin-restricted. Each method has its own state of each charge, which is the lowest that it found, except that one with a spread carrier has to be 0.7 eV lower to count. Charges that weren't tried can be lower, as the film itself can trap further carriers. A bond is any contact within 0.45 Å of the covalent radii's sum that no third atom bridges at over 80°. An atom's spin or share is that in its Voronoi cell.", "charges_tried": ["+2", "+1", "0"], "site": "3 of 6", "the_host_cells_atoms_by_number_of_bonds_in_r2scan": {"O": {"2": 1, "3": 41, "4": 21}, "Sn": {"5": 8, "6": 13}, "Zn": {"3": 1, "4": 14, "5": 4, "6": 2}}, "structure_before_relaxing_made_from_the_r2scan_host": {"lattice_angstrom": [[10.747, 0.144, -0.182], [0.147, 10.526, 0.049], [-0.184, 0.046, 11.18]], "positions_angstrom": {"O1": [6.82, 2.32, 3.03], "O2": [4.35, 3.52, 1.99], "O3": [1.56, 0.94, 6.04], "O4": [7.08, 4.97, 2.16], "O5": [7.14, 5.18, 10.19], "O6": [6.42, 7.55, 11.11], "O7": [0.71, 6.9, 3.34], "O8": [3.23, 8.12, 7.2], "O9": [0.74, 7.63, 8.94], "O10": [10.51, 2.65, 7.23], "O11": [6.97, 9.9, 4.93], "O12": [10.38, 9.88, 4.13], "O13": [8.14, 3.71, 7.45], "O14": [9.22, 7.09, 1.08], "O15": [3.57, 2.72, 4.44], "O16": [8.65, 7.45, 4.79], "O17": [3.98, 8.42, 2.37], "O18": [5.56, 3.56, 8.51], "O19": [9.0, 10.28, 1.5], "O20": [3.34, 8.8, 10.35], "O21": [5.9, 2.5, 5.88], "O22": [1.92, 6.29, 5.55], "O23": [2.6, 9.15, 4.46], "O24": [1.3, 2.21, 9.91], "O25": [6.49, 4.95, 4.73], "O26": [5.84, 9.94, 0.78], "O27": [9.66, 2.1, 3.39], "O28": [3.05, 2.8, 7.58], "O29": [10.32, 4.84, 9.75], "O30": [8.89, 2.28, 9.84], "O31": [3.14, 5.52, 3.11], "O32": [10.57, 8.87, 6.55], "O33": [1.15, 9.35, 1.92], "O34": [1.94, 5.27, 8.32], "O35": [4.54, 6.24, 0.67], "O36": [6.33, 1.92, 11.17], "O37": [4.6, 0.31, 3.54], "O38": [4.3, 4.94, 6.59], "O39": [1.01, 3.81, 4.9], "O40": [1.94, 10.29, 8.63], "O41": [1.55, 3.63, 1.38], "O42": [9.92, 10.72, 8.69], "O43": [3.38, 4.0, 10.57], "O44": [7.91, 9.71, 10.26], "O45": [10.13, 5.88, 6.5], "O46": [10.47, 9.08, 10.67], "O47": [4.6, 10.59, 6.8], "O48": [6.67, 6.29, 7.18], "O49": [10.79, 1.36, 0.62], "O50": [6.79, 7.93, 2.67], "O51": [8.1, 8.82, 7.16], "O52": [8.65, 0.95, 5.89], "O53": [4.24, 0.82, 9.42], "O54": [1.63, 6.42, 0.53], "O55": [9.17, 5.02, 3.72], "O56": [5.76, 8.98, 8.79], "O57": [9.34, 3.94, 0.85], "O58": [4.66, 6.38, 8.94], "O59": [1.47, 1.1, 3.34], "O60": [4.83, 7.46, 4.8], "O61": [6.83, 0.99, 8.24], "O62": [3.39, 1.13, 1.27], "O63": [8.62, 7.1, 9.06], "Sn64": [8.69, 1.75, 7.75], "Sn65": [4.8, 8.21, 0.55], "Sn66": [8.45, 3.46, 2.54], "Sn67": [10.47, 0.45, 2.45], "Sn68": [0.3, 7.62, 1.49], "Sn69": [7.52, 6.29, 3.62], "Sn70": [10.86, 5.73, 4.62], "Sn71": [1.47, 1.63, 7.98], "Sn72": [6.08, 0.25, 10.08], "Sn73": [10.66, 3.22, 10.93], "Sn74": [2.84, 7.24, 4.0], "Sn75": [9.73, 8.71, 8.5], "Sn76": [3.09, 5.03, 1.15], "Sn77": [2.69, 2.49, 2.64], "Sn78": [3.8, 9.54, 8.42], "Sn79": [9.28, 0.36, 10.7], "Sn80": [6.56, 6.97, 9.16], "Sn81": [8.96, 9.43, 5.39], "Sn82": [5.5, 9.03, 3.79], "Sn83": [6.33, 4.29, 6.68], "Sn84": [3.76, 4.58, 8.67], "Zn85": [6.49, 9.94, 7.06], "Zn86": [1.63, 7.0, 7.34], "Zn87": [8.45, 6.78, 6.69], "Zn88": [1.22, 9.57, 5.7], "Zn89": [3.29, 12.52, 10.73], "Zn90": [3.48, 0.83, 5.2], "Zn91": [1.49, 9.11, 10.17], "Zn92": [2.88, 10.1, 2.59], "Zn93": [0.2, 2.08, 5.11], "Zn94": [7.9, 8.67, 1.0], "Zn95": [4.91, 1.86, 7.58], "Zn96": [9.08, 5.74, -0.34], "Zn97": [4.62, 6.89, 6.7], "Zn98": [2.78, 4.05, 5.71], "Zn99": [1.08, 5.97, 9.87], "Zn100": [5.31, 3.67, 3.74], "Zn101": [6.99, 3.27, 9.94], "Zn102": [7.03, 1.41, 4.76], "Zn103": [5.46, 1.4, 1.66], "Zn104": [10.04, 4.49, 7.8], "Zn105": [6.26, 5.5, 0.57]}}, "gap_in_hse06_ev": 2.51, "gap_in_r2scan_ev": 1.28, "levels": [{"charges": "+2/+1", "above_valence_edge_in_hse06_ev": 1.77, "below_conduction_edge_in_hse06_ev": 0.74, "above_valence_edge_in_r2scan_ev": 0.51}, {"charges": "+1/0", "above_valence_edge_in_hse06_ev": 0.66, "below_conduction_edge_in_hse06_ev": 1.85, "above_valence_edge_in_r2scan_ev": -0.11}, {"charges": "+2/0", "above_valence_edge_in_hse06_ev": 1.21, "below_conduction_edge_in_hse06_ev": 1.29, "above_valence_edge_in_r2scan_ev": 0.2}], "vertical_levels": [{"from_charge": "+1", "to_charge": "0", "above_valence_edge_in_hse06_ev": 2.3, "below_conduction_edge_in_hse06_ev": 0.2}], "u_by_charge_in_hse06_ev": {"+1": -1.11}, "states_in_hse06": [{"charge": "+2", "unpaired_electrons": 0, "carriers": "bound", "lowest_of_the_charges_tried_at_fermi_levels": "below 1.21 eV", "correction_included_in_hse06_ev": 0.38, "new_bonds_between_anions": ["O9–O32 at 1.42 Å"], "trapped_pairs": [{"what": "two holes, in a new bond", "mainly_on": [{"atom": "O9", "bonds": "O at 1.43, Zn at 2.01, Sn at 2.08 Å"}, {"atom": "O32", "bonds": "O at 1.43, Zn at 1.95, Sn at 2.11 Å"}]}], "other_minima": [{"uncorrected_energy_over_this_in_hse06_ev": 0.5, "unpaired_electrons": 0}], "unpaired_electrons_tried_in_either_method": [0], "starts": {"HSE06": 2, "r²SCAN": 17}, "largest_force_ev_per_angstrom": 0.03, "relaxed_positions_of_atoms_that_moved_over_0.15_angstrom": {"O2": [4.38, 3.39, 1.91], "O9": [0.17, 8.21, 7.75], "O23": [2.59, 9.04, 4.27], "O30": [8.94, 2.58, 9.69], "O31": [3.31, 5.43, 3.11], "O32": [10.74, 8.85, 6.24], "O33": [1.08, 9.36, 1.5], "O34": [1.91, 5.52, 8.5], "O36": [6.84, 1.67, 11.01], "O40": [1.9, 10.38, 8.8], "O42": [9.84, 10.83, 8.95], "O46": [10.86, 8.25, 10.22], "O49": [10.63, 1.42, 0.54], "O51": [8.21, 8.93, 7.2], "O54": [1.73, 6.29, 0.63], "O59": [1.47, 0.97, 3.24], "Sn68": [0.38, 7.48, 1.46], "Sn72": [6.05, 0.08, 9.99], "Sn75": [9.39, 8.86, 8.9], "Sn79": [8.76, 0.87, 10.81], "Zn87": [8.51, 6.83, 6.82], "Zn88": [1.31, 9.74, 5.42], "Zn90": [3.63, 0.96, 5.25], "Zn91": [1.44, 9.58, 10.58], "Zn99": [1.0, 6.29, 9.95], "Zn100": [5.31, 3.75, 3.61], "Zn103": [5.46, 1.19, 1.8]}}, {"charge": "+1", "unpaired_electrons": 1, "carriers": "bound", "correction_included_in_hse06_ev": 0.13, "atoms_with_most_spin": [{"atom": "O58", "spin": 0.65, "bonds": "Sn at 2.11, Sn at 2.12 Å"}, {"atom": "O8", "spin": 0.33, "bonds": "Zn at 1.92, Sn at 2.00, Zn at 2.01 Å"}], "other_minima": [{"uncorrected_energy_over_this_in_hse06_ev": 0.16, "unpaired_electrons": 1}, {"uncorrected_energy_over_this_in_hse06_ev": 0.38, "unpaired_electrons": 1}], "unpaired_electrons_tried_in_either_method": [1], "starts": {"HSE06": 6, "r²SCAN": 8}, "largest_force_ev_per_angstrom": 0.029, "relaxed_positions_of_atoms_that_moved_over_0.15_angstrom": {"O8": [3.54, 7.77, 7.6], "O58": [4.6, 6.39, 9.11], "Zn97": [4.78, 6.82, 6.48]}}, {"charge": "0", "unpaired_electrons": 0, "lowest_of_the_charges_tried_at_fermi_levels": "above 1.21 eV", "unpaired_electrons_tried_in_either_method": [0], "starts": {"HSE06": 2, "r²SCAN": 3}, "largest_force_ev_per_angstrom": 0.018}]}